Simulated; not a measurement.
{"formula": "PtAuF6", "space_group": "C2/c", "property": "Mössbauer parameters", "of": {"nucleus": "197Au"}, "method": {"name": "r²SCAN", "program": "dft", "known_error": "Those of linear gold(I) were 11 to 38% too small, and those of square-planar gold(III) up to 1.9 mm/s off, most of all where the measured one is near zero. These runs use the DFT code's usual PAW data, as the ground state did."}, "notes": ["The hyperfine field rests on the calculated magnetic order, leaves out its orbital and dipolar parts, which can be as large, and isn't given as a value. It has hardly been tested at this nucleus, and may be several times off.", "Spin–orbit coupling is left out, which can move the gradients at and beside Pt and Au. In our tests it moved some heavy elements' by next to nothing, and Bi's in Bi₂Se₃ by over half.", "The gradients are those of the magnetic state, whose order, uneven filling of the orbitals or slight distortion can give a site a gradient or an asymmetry that the structure's symmetry forbids.", "The line was fitted to shifts from −1.47 to +2.45 mm/s, so one outside that range may be further off.", "The remaining notes are on the crystal's structure and ground state.", "r²SCAN can choose the wrong magnetic order, or give one to a crystal that really has none."], "caution": "The crystal's structure or ground state is in some doubt; see the notes after the results.", "structure": {"cell": {"a": 9.274, "b": 6.351, "c": 8.252, "beta": 96.72}, "sites": [["Pt", "4c", 0.25, 0.25, 0], ["Au", "4e", 0, 0.0134, 0.25], ["F", "8f", 0.0794, 0.305, 0.1082], ["F", "8f", 0.1473, 0.3067, 0.7867], ["F", "8f", 0.1635, 0.0279, 0.4555]], "relaxed_in": "r²SCAN", "starting_structure": "a calculated one from the Alexandria database"}, "values": {"sites": {"Au": {"isomer_shift_mm_per_s": null, "quadrupole_splitting_mm_per_s": 3.55, "Vzz_1e21_V_per_m2": 31.9, "asymmetry": 0.57, "Vzz_axis": "towards a neighbouring F", "contact_hyperfine_field_T": null}}}, "ground_state": {"method": "r²SCAN", "program": "dft", "energy_above_hull_meV_per_atom": 75, "magnetic_order": "ferromagnetic", "kind_of_order_is_decided_in_this_method": false}, "notes_on_the_results": {"notes": ["The parameters are for atoms at rest. Velocities are for the γ ray of 77.3 keV. The splitting has the sign of eQVzz, for the ground level's tabulated quadrupole moment Q of +547 mb (Stone, IAEA, INDC(NDS)-0833, 2021).", "At Au the isomer shift comes out as −6.84 mm/s.", "At Au the calculation gives a contact hyperfine field of −67.3 T, counted as positive along the crystal's net spin moment.", "By Löwdin's projections in the DFT code, Au's d orbitals hold 9.28 electrons, and dxy + dx²−y² − (dxz + dyz)/2 − dz² is +0.59, with z along the axis of Vzz. These counts move charge from anions to cations, so they compare only between sites with like neighbours, and to about 0.03 electron. A positive imbalance makes Vzz more positive, but uneven p orbitals, which aren't counted, often outweigh it.", "The isomer shift is against a source in Pt, from the density at the nucleus by a straight line that is fitted to the measured shifts of 12 sites. It misses those by nearly a fifth of their range, so the shift isn't given as a value.", "The remaining notes are on the crystal's structure and ground state.", "Started from a learned potential's guess instead, DFT relaxes the crystal into another form, with space group Cccm and 14.77 Å³ per atom, which is 25 meV per atom lower.", "The crystal lies 75 meV per atom above another structure of this formula, one built by analogy with a form of CuPtF₆, in space group P-1.", "The magnetic order is undecided, since the lowest states are too close to rank with confidence.", "The gap depends on the order: in r²SCAN and on the same k-points, another state, with opposed spins and no net moment, has a gap that is 0.08 eV wider.", "Without a U, the gap in r²SCAN of a compound with moments on an open d shell can be several times too narrow."]}, "run_times": {"this_property": ["r²SCAN single point with electric field gradients (16 atoms, 240 k-points, spin-polarised): 2.4 min on 4 vCPUs (Intel Xeon).", "r²SCAN single point (16 atoms, 240 k-points, spin-polarised): 36 s on 16 vCPUs (AMD EPYC).", "Together these used 19 vCPU-minutes."]}}